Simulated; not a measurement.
{"property": "binding of a point defect to a dislocation", "host": "AlSb", "host_structure": "zinc-blende", "dislocation": "30° Shockley partial", "burgers_vector": "1/6⟨112⟩, 2.52 Å long", "line": "⟨110⟩", "glide_plane": "{111}", "core": "Sb core", "form": "glide set, with its core atoms paired along the line", "defect": "interstitial O", "series": ["Interstitials at the 30° Shockley partial (Sb core) in AlSb, by defect", "Interstitial O at the dislocations of AlSb, by dislocation"], "definition": "The defect's energy in the perfect crystal less that at its best place found at the core, each over the same cell without it, so that a positive value means attraction. The defect is defined by the atoms added and removed, and may take any shape. The main value has the Fermi level at the middle of each method's own gap, and on each side the charge that HSE06 makes stable there, among those found. The cores' own bands keep their filling.", "cell": "A periodic cell of 576 atoms, 17.5 Å long along the line, has two straight dislocations of opposite sign, joined by a ribbon of intrinsic stacking fault. Each lies 21 Å from the nearest other, and the cell was strained to cancel its mean stress, except along the line. The two cores are chemically unlike, and can carry opposite charges, which shifts each one's electrostatic potential. One dislocation takes the defect.", "method": "Plane-wave PAW DFT in our DFT code, at 0 K, with no vibrations or spin–orbit coupling. Every run has a cutoff of 330 eV (the middle of its fade, and below the program's default for many elements), with our DFT code's larger frozen core for Sb, and Gaussian smearing of 0.01 eV. r²SCAN relaxed the structures, at its own lattice. The values in HSE06 and a dielectric-dependent r²SCAN hybrid (9.7% exact exchange, which is 1/ε∞ in r²SCAN) are single points on those. Each supercell's energy follows our DFT code's search for lower electronic states, magnetic ones included. The reference is a perfect supercell of 576 atoms with the same length along the line. Forces are under 0.02 eV/Å, at the k-point (¼, ¼, ¼). Charged cells have Kumagai and Oba's correction, with r²SCAN's static permittivity (a mean of 11.6), and the two cells are aligned by the potential at the atoms farthest from the cores. A charge counts only where our own test finds its carriers bound to the defect, and not spread through the cell or along a core. A carrier that only a hybrid's own relaxation would trap is missed.", "search": "At the core the learned potential PET-MAD made 96 relaxations, from unlike hollows and other places and from random leaps. At each charge of the main search another learned potential relaxed 76 starts. In 104 more in all, the interstitial had changed places with a near atom. DFT relaxed 12 structures: the lowest of those, and at other charges its own lowest and some with a bond opened. The perfect crystal was searched likewise, with 9 in DFT.", "known_errors": "This kind of calculation missed its small check against measurements. In Si, r²SCAN binds neutral O 44% and neutral B 90% more strongly than measured, and neutral Au 53% more weakly, though measurements average over sites. A weaker check of sites, mostly against images of nitride alloys, passed with 9 of 10: in eight cases in GaN, AlN and diamond (four from one experiment) r²SCAN puts the solute on the observed side of the core, as its size alone would, and in GaN it picks the dislocation that gathers more Al, but not the one that gathers more Mg. Binding energies in other hosts, and the charge levels, are unchecked. In 15 repeats, a cell with 1.8 times the atoms changed r²SCAN's binding by 0.025 eV (3%) on average, and by up to 0.08 eV (20%) for a charged dopant in GaAs. In 5, a longer line changed it by 0.016 eV (1%) on average. In 29 random cases, two searches from different seeds, one twice as wide and neither with exchanges of atoms, gave main values within 0.05 eV in 25. For a vacancy and an interstitial in SiC they differed by 0.6 and 0.7 eV (19 and 66%). In 6 cases the energy at some charge differed by over 0.1 eV, so the other charges and the levels are less sure. On 67 bindings in 14 semiconductors, r²SCAN in VASP differed by 0.024 eV (2%) on average, and at most by 0.18 eV (43%), for Cu in InP. That leaves out five in which VASP ended in another spin state, and those in which it gave no value. In 58 tests of r²SCAN, PBEsol and RPBE on small cells, these settings gave forces within 0.5% of those at 600 eV with the default cores.", "doubts": ["A charged defect's binding here includes the electrostatic potential of a charged line, which depends on the distance to the other core, and in a real crystal on its screening."], "charge": {"at_the_core": -2, "in_the_perfect_crystal": -2}, "binding_energy_eV": {"r²SCAN": 1.08, "HSE06": 1.04, "dielectric-dependent r²SCAN hybrid": 1.1}, "agreement": "All find attraction. They span 0.06 eV, or 6% of their mean size.", "by_charge": {"+2": {"r²SCAN at the core": "leaves holes in a band", "r²SCAN in the perfect crystal": "leaves holes in a band"}, "0": {"r²SCAN at the core": "2 Al at 1.70 Å, 0.0 μB", "r²SCAN in the perfect crystal": "1 Al + 1 Sb at 1.68–1.93 Å, 0.0 μB", "binding_eV": {"r²SCAN": 1.34, "HSE06": 1.35}}, "−1": {"r²SCAN at the core": "2 Al at 1.71–1.72 Å, 1.0 μB", "r²SCAN in the perfect crystal": "3 Al at 1.82–1.85 Å, 1.0 μB", "binding_eV": {"r²SCAN": 1.1}}, "−2": {"r²SCAN at the core": "2 Al at 1.72 Å, 0.0 μB", "r²SCAN in the perfect crystal": "3 Al at 1.85 Å, 0.0 μB", "binding_eV": {"r²SCAN": 1.08, "HSE06": 1.04}}}, "charge_levels": {"about": "Transitions between the charges that count, in eV above the perfect crystal's valence edge, so with no shallow, hydrogen-like ones. HSE06 has only the charges that r²SCAN makes stable, or nearly so, in or near its gap, at the core or in the crystal. The core's are given only within the window in which the clean core stays neutral, as judged by the clean array's bands and by opening a bond to trap two carriers.", "r²SCAN": {"crystal's_gap": 1.52, "in_the_perfect_crystal": {"0/−2": 0.46}, "window": [0.14, 0.78], "at_the_core": {"0/−2": 0.59}, "binding_eV_with_the_Fermi_level_at_the_window's_ends": [1.34, 1.08]}, "HSE06": {"crystal's_gap": 1.79, "in_the_perfect_crystal": {"0/−2": 0.7}, "window": [0.14, 1.01], "at_the_core": {"0/−2": 0.86}, "binding_eV_with_the_Fermi_level_at_the_window's_ends": [1.35, 1.04]}}, "by_place": {"about": "r²SCAN's binding at each unlike place that it relaxed, with the charge 0 there and in the perfect crystal. It leaves out 2 where the defect didn't hold that charge or the other dislocation changed, which may be lower.", "columns": ["x from the core's middle (Å)", "y", "the clean site's volume (% over the crystal's)", "nearest atoms", "binding (eV)"], "rows": [[0.4, 3.4, 4.1, "2 Al at 1.70 Å", 1.34], [1.0, 2.6, 4.6, "1 Al + 1 Sb at 1.70–1.95 Å", 0.55], [1.0, 2.6, 3.0, "1 Al + 1 Sb at 1.70–1.95 Å", 0.53]]}, "structures_in_r²SCAN": {"about": "Of the main states. Atoms are given in Å from the guest, with z along the line, and at the core y normal to {111}. The crystal's nearest neighbours are 2.68 Å apart. An interstitial's clean site is the six nearest atoms of the clean cell. A Löwdin charge depends on its basis, and suits only a comparison of the two places.", "clean_core": {"period_ang": 8.74, "in_8.74_ang_of_line": {"rings_of_3_4_5_or_7_atoms": {"5": 3}, "atoms_without_their_four_usual_neighbours": {"Sb bonded to 3 Al and 1 Sb": 2}}, "shortest_and_longest_bonds_ang": {"Al–Sb": [2.63, 2.77], "Sb–Sb": [2.93, 2.93]}, "least_and_greatest_bond_angle_deg": [92, 124]}, "at_the_core": {"ang_from_the_core's_middle": 0.1, "side": "level with its middle", "clean_site's_Voronoi_volume_percent_over_the_crystal's": 5.9, "electron's_potential_energy_at_the_clean_site_over_the_far_atoms'_eV": -0.39, "nearest_atoms": "2 Al at 1.72 Å", "host_atoms_that_moved_over_0.3_bonds": 2, "Lowdin_charge_e": -0.88, "moment_added_to_the_cell_muB": 0.0, "charge_correction_eV": 0.23, "atoms": ["O 0.00 0.00 0.00", "Al -1.35 0.19 -1.04", "Al 1.36 0.15 1.04", "Sb -0.13 -1.06 2.98", "Sb 0.02 -1.06 -3.03", "Sb 3.43 -0.85 -0.41", "Sb 1.93 2.75 1.23", "Sb -3.46 -0.85 0.33", "Sb -1.89 2.79 -1.32", "Al 2.42 -0.01 -2.75", "Al -2.51 0.01 2.70", "Al 0.65 3.66 -1.00", "Al -0.07 -3.65 2.29", "Al -0.05 -3.65 -2.33", "Sb 1.13 -4.36 -0.04", "Sb -1.99 2.66 3.05", "Sb 1.98 2.65 -3.10"]}, "in_the_perfect_crystal": {"nearest_atoms": "3 Al at 1.85 Å", "host_atoms_that_moved_over_0.3_bonds": 0, "Lowdin_charge_e": -0.87, "moment_added_to_the_cell_muB": 0.0, "charge_correction_eV": 0.23, "atoms": ["O 0.00 0.00 0.00", "Al -1.66 -0.76 0.28", "Al 0.16 1.82 0.28", "Al 1.08 -0.76 -1.29", "Sb 1.61 1.77 -1.95", "Sb -1.13 -2.11 -1.95", "Sb -2.50 1.77 0.42", "Al 1.54 -1.09 2.68", "Sb 2.75 -1.95 0.45", "Sb 1.50 1.59 2.60", "Sb -1.00 -1.95 2.60", "Al 0.22 2.56 -4.04", "Al -2.34 -1.07 -4.04", "Al -3.62 2.56 -1.82"]}}, "run_times": ["r²SCAN relaxation of the host alone in the dipole's cell, with a search for lower electronic states, in our DFT code (576 atoms): 37 s on one H100.", "a search of a defect's sites and shapes, with the learned potential PET-MAD, 2 runs (576 atoms): 392 to 572 s each on 16 vCPUs (AMD EPYC).", "r²SCAN relaxation of the defect in the dipole's cell, with a search for lower electronic states, in our DFT code, 12 runs (577 atoms): 38 to 79 s each on one H100.", "relaxations with a learned potential, and not DFT, 12 runs (577 atoms): 7 to 34 s each on one shared H100.", "r²SCAN relaxation of the host after the guest has left, in the dipole's cell, with a search for lower electronic states, in our DFT code, 4 runs (576 atoms): 36 to 45 s each on one H100.", "HSE06 single point of the defect in the dipole's cell, with a search for lower electronic states, in our DFT code, 2 runs (577 atoms): 71 to 72 s each on one H100.", "HSE06 single point of the host alone in the dipole's cell, with a search for lower electronic states, in our DFT code (576 atoms): 66 s on one H100.", "r²SCAN relaxation of carriers that the clean core traps, in the dipole's cell, with a search for lower electronic states, in our DFT code, 2 runs (576 atoms): 40 to 42 s each on one H100.", "HSE06 single point of carriers that the clean core traps, in the dipole's cell, with a search for lower electronic states, in our DFT code (576 atoms): 70 s on one H100.", "dielectric-dependent r²SCAN hybrid single point of the defect in the dipole's cell, with a search for lower electronic states, in our DFT code (577 atoms): 97 s on one H100.", "dielectric-dependent r²SCAN hybrid single point of the host alone in the dipole's cell, with a search for lower electronic states, in our DFT code (576 atoms): 89 s on one H100.", "r²SCAN relaxation of the host alone in the perfect supercell, with a search for lower electronic states, in our DFT code (576 atoms): 31 s on one H100.", "r²SCAN relaxation of the defect in the perfect supercell, with a search for lower electronic states, in our DFT code, 9 runs (577 atoms): 38 to 444 s each on one H100.", "HSE06 single point of the defect in the perfect supercell, with a search for lower electronic states, in our DFT code, 2 runs (577 atoms): 74 to 81 s each on one H100.", "HSE06 single point of the host alone in the perfect supercell, with a search for lower electronic states, in our DFT code (576 atoms): 67 s on one H100.", "dielectric-dependent r²SCAN hybrid single point of the defect in the perfect supercell, with a search for lower electronic states, in our DFT code (577 atoms): 112 s on one H100.", "dielectric-dependent r²SCAN hybrid single point of the host alone in the perfect supercell, with a search for lower electronic states, in our DFT code (576 atoms): 93 s on one H100."]}